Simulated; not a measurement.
{"material": "amorphous Si₀.₆Zr₀.₄O₁.₇₁N₀.₁₉ on 4H-SiC", "family": "amorphous insulators on GaN and silicon carbide", "design": {"channel": "4H-SiC", "host": "Si", "guest": "Zr", "share": 0.4, "nitrogen": 0.1}, "what": "one cell of amorphous Si₀.₆Zr₀.₄O₁.₇₁N₀.₁₉", "formula": "Zr15N8O64Si23", "method": "Quenched from the melt with the learned potential PET-MAD, which also gave the vibrations, and relaxed with its cell in r²SCAN (our DFT code). The gap with vibrations is from one snapshot, so its difference from the gap at rest is noisy. A gap is at Γ. It passes over one filled level for every 20 anions, and up to as many empty ones that are spread over fewer than ten atoms. The optical permittivity is from r²SCAN in VASP.", "check_against_measurements": {"summary": "Barriers for holes were compared with 18 photoemission values from three groups, mostly of simple oxides on GaN. A change of insulator within one group's values was 0.63 eV off, against 1.03 eV for predicting no change, but among the metal oxides alone it was hardly better than predicting no change. Barriers for electrons failed the same check (1.6 eV off, no better than no change), and oxynitrides, the interface's own dipole and the other properties are unchecked.", "properties": {"barrier for holes": {"bar": "missed, with an error in a change of 0.63 eV, where 0.5 was allowed and predicting no change gives 1.03", "least_change_taken_as_resolved": "0.65 eV"}}, "failed": {"barrier for electrons": "an error in a change of 1.63 eV, against a bar of 0.50 and 1.60 for predicting no change"}}, "known_limit": "Against 12 measured cases on GaN and SiC, ten of this method's conduction edges were within about 0.8 eV, as often high as low. MgO's was about 3 eV too low, and that of an oxide of Al and Ti 1.5 eV too high. So a change in the barrier for electrons between insulators was no better than predicting none.", "caveats": ["By our own rule, a cell is partly crystallised if its cations' strongest Bragg peak is over half a perfect crystal's. Glassy ones have 0.15 to 0.4 of it, and some lie between.", "The hybrid's gaps of these glasses can miss those of real films by about 2 eV either way. Silica's is 9.9 eV against a measured 8.9 (Afanas'ev and Stesmans, 2000), and MgO's barriers on GaN are 2.3 eV for holes and 0.1 for electrons, against a measured 1.2 and 2.8 (Supardan and colleagues, 2019)."], "quench_ps": 13.8, "partly_crystallised": false, "density_g_cm3": 3.375, "optical_permittivity_zz": 3.101, "gap_ev": {"r2scan": 4.563, "hse06": 5.625, "dielectric_dependent_pbe0": 7.072, "dielectric_dependent_pbe0_with_vibrations": 6.665}, "cations": {"Si": {"anions_around": 4.043, "median_bond_angstrom": 1.638}, "Zr": {"anions_around": 5.867, "median_bond_angstrom": 2.125}}, "largest_force_left_ev_angstrom": 0.046, "structure_from_learned_potential": {"lattice_angstrom": [[11.559, 0.0, 0.0], [0.0, 11.559, 0.0], [0.0, 0.0, 11.559]], "sites_fractional": [["Si", 0.6908, 0.0789, 0.2465], ["O", 0.5538, 0.7363, 0.9358], ["O", 0.4539, 0.2951, 0.2103], ["Si", 0.8325, 0.8385, 0.6672], ["O", 0.7615, 0.5591, 0.0582], ["O", 0.2802, 0.2242, 0.1119], ["O", 0.3262, 0.9718, 0.1748], ["Zr", 0.5963, 0.3513, 0.3426], ["O", 0.5882, 0.9783, 0.2586], ["O", 0.5746, 0.7801, 0.16], ["O", 0.6369, 0.3737, 0.0503], ["O", 0.2785, 0.4032, 0.5571], ["O", 0.7156, 0.352, 0.4693], ["O", 0.1925, 0.9841, 0.7405], ["Zr", 0.9869, 0.0874, 0.2629], ["Si", 0.0754, 0.2579, 0.8107], ["O", 0.1668, 0.8471, 0.2129], ["O", 0.4688, 0.3178, 0.7344], ["Si", 0.4432, 0.1803, 0.7018], ["Si", 0.827, 0.7928, 0.4116], ["O", 0.639, 0.9731, 0.9318], ["Si", 0.6798, 0.1836, 0.7482], ["Si", 0.9088, 0.0531, 0.7835], ["O", 0.3862, 0.1063, 0.8087], ["Zr", 0.4471, 0.4735, 0.6011], ["O", 0.4007, 0.5942, 0.4859], ["O", 0.3617, 0.8901, 0.8751], ["O", 0.458, 0.3927, 0.4251], ["O", 0.1611, 0.6086, 0.8884], ["Zr", 0.7705, 0.6232, 0.791], ["Zr", 0.4325, 0.1197, 0.218], ["O", 0.2366, 0.7133, 0.5833], ["O", 0.1115, 0.901, 0.5598], ["O", 0.7122, 0.0861, 0.1011], ["Si", 0.2906, 0.0102, 0.8452], ["Si", 0.8717, 0.6387, 0.0401], ["N", 0.3472, 0.1737, 0.5938], ["Zr", 0.5517, 0.3777, 0.8988], ["O", 0.0171, 0.6169, 0.4933], ["N", 0.9193, 0.6416, 0.8989], ["O", 0.1233, 0.2542, 0.9407], ["Zr", 0.4069, 0.7724, 0.5235], ["Si", 0.8924, 0.613, 0.5496], ["O", 0.369, 0.543, 0.7368], ["O", 0.2102, 0.6343, 0.3495], ["Si", 0.2432, 0.274, 0.5984], ["Si", 0.6113, 0.1022, 0.9861], ["Zr", 0.0046, 0.7971, 0.1638], ["Zr", 0.2529, 0.8635, 0.0413], ["O", 0.9796, 0.2315, 0.354], ["Si", 0.0879, 0.8949, 0.6979], ["N", 0.8456, 0.4954, 0.6345], ["O", 0.8911, 0.0295, 0.9196], ["Zr", 0.5465, 0.8415, 0.807], ["Si", 0.0601, 0.2994, 0.4415], ["Si", 0.0596, 0.7047, 0.896], ["O", 0.4043, 0.3781, 0.9935], ["Si", 0.5975, 0.8369, 0.285], ["O", 0.3682, 0.738, 0.0695], ["N", 0.633, 0.2059, 0.8867], ["O", 0.6052, 0.1795, 0.291], ["O", 0.3015, 0.4491, 0.2004], ["O", 0.1251, 0.0161, 0.34], ["O", 0.3324, 0.064, 0.3576], ["O", 0.9583, 0.8033, 0.3563], ["O", 0.921, 0.9541, 0.1507], ["N", 0.086, 0.8015, 0.0021], ["O", 0.6521, 0.513, 0.8439], ["O", 0.9719, 0.3518, 0.7879], ["O", 0.9854, 0.3418, 0.5528], ["O", 0.8919, 0.7066, 0.658], ["O", 0.8086, 0.87, 0.5299], ["Zr", 0.2844, 0.4832, 0.3713], ["O", 0.0804, 0.5109, 0.6776], ["O", 0.1822, 0.2861, 0.7251], ["Zr", 0.213, 0.605, 0.7237], ["O", 0.7349, 0.8217, 0.3116], ["O", 0.0993, 0.7686, 0.7653], ["O", 0.8012, 0.659, 0.4542], ["O", 0.619, 0.4995, 0.6098], ["O", 0.0167, 0.1383, 0.7685], ["O", 0.8286, 0.7741, 0.0615], ["O", 0.3798, 0.9352, 0.5908], ["O", 0.7187, 0.3081, 0.6951], ["O", 0.494, 0.1049, 0.0584], ["O", 0.1361, 0.396, 0.3791], ["O", 0.5333, 0.5713, 0.0862], ["O", 0.5173, 0.8017, 0.3899], ["Si", 0.6497, 0.4961, 0.1136], ["Si", 0.1741, 0.1601, 0.0339], ["O", 0.572, 0.1245, 0.6763], ["N", 0.2207, 0.0382, 0.9692], ["O", 0.152, 0.2087, 0.5081], ["N", 0.7243, 0.8026, 0.7612], ["Si", 0.9761, 0.4218, 0.6663], ["O", 0.2744, 0.8625, 0.4033], ["Si", 0.2448, 0.9493, 0.292], ["Si", 0.5023, 0.7058, 0.0638], ["Zr", 0.8004, 0.938, 0.0223], ["Si", 0.3565, 0.3494, 0.121], ["N", 0.9429, 0.9272, 0.7173], ["O", 0.8108, 0.0715, 0.3081], ["O", 0.9674, 0.6282, 0.1404], ["O", 0.7883, 0.0972, 0.7298], ["Si", 0.723, 0.4081, 0.5962], ["O", 0.0724, 0.1392, 0.1271], ["O", 0.4953, 0.7551, 0.672], ["Zr", 0.1265, 0.7438, 0.4443], ["Zr", 0.2611, 0.0254, 0.5219], ["O", 0.659, 0.4794, 0.2511]]}, "structure_after_r2scan": {"lattice_angstrom": [[11.383, -0.336, -0.06], [-0.336, 11.881, 0.111], [-0.06, 0.111, 11.471]], "sites_fractional": [["Si", 0.6897, 0.0812, 0.2483], ["O", 0.5451, 0.734, 0.9344], ["O", 0.4543, 0.2962, 0.2143], ["Si", 0.8285, 0.8344, 0.665], ["O", 0.7485, 0.5699, 0.0508], ["O", 0.2804, 0.2169, 0.1169], ["O", 0.3231, 0.974, 0.176], ["Zr", 0.5987, 0.3536, 0.3408], ["O", 0.5883, 0.9769, 0.2631], ["O", 0.5762, 0.7906, 0.1522], ["O", 0.6272, 0.3826, 0.0595], ["O", 0.2893, 0.3944, 0.548], ["O", 0.7155, 0.3558, 0.4734], ["O", 0.196, 0.9867, 0.7333], ["Zr", 0.9867, 0.0883, 0.2642], ["Si", 0.0824, 0.2546, 0.8061], ["O", 0.1646, 0.8411, 0.2226], ["O", 0.4721, 0.3175, 0.7314], ["Si", 0.446, 0.1834, 0.6992], ["Si", 0.8245, 0.7861, 0.4107], ["O", 0.6313, 0.9749, 0.9316], ["Si", 0.6859, 0.1859, 0.7514], ["Si", 0.9082, 0.048, 0.7825], ["O", 0.39, 0.1097, 0.8094], ["Zr", 0.4511, 0.4755, 0.6038], ["O", 0.4052, 0.5957, 0.4924], ["O", 0.3575, 0.8954, 0.8769], ["O", 0.4677, 0.4055, 0.4225], ["O", 0.161, 0.6204, 0.8897], ["Zr", 0.7633, 0.6194, 0.79], ["Zr", 0.4301, 0.1239, 0.2173], ["O", 0.2381, 0.7147, 0.5804], ["O", 0.1134, 0.8944, 0.5568], ["O", 0.7127, 0.0858, 0.1017], ["Si", 0.291, 0.0128, 0.846], ["Si", 0.8664, 0.6452, 0.0374], ["N", 0.348, 0.1715, 0.59], ["Zr", 0.5505, 0.3673, 0.9025], ["O", 0.0179, 0.6201, 0.4975], ["N", 0.9166, 0.6436, 0.8971], ["O", 0.1337, 0.2509, 0.937], ["Zr", 0.4061, 0.7698, 0.5219], ["Si", 0.8917, 0.6135, 0.5523], ["O", 0.3671, 0.5351, 0.7376], ["O", 0.2188, 0.6347, 0.3513], ["Si", 0.2465, 0.2682, 0.5906], ["Si", 0.6112, 0.1, 0.9869], ["Zr", 0.9978, 0.8027, 0.1645], ["Zr", 0.2556, 0.865, 0.0438], ["O", 0.98, 0.2331, 0.3452], ["Si", 0.0852, 0.8955, 0.6943], ["N", 0.855, 0.4946, 0.6382], ["O", 0.8893, 0.0163, 0.9189], ["Zr", 0.5441, 0.8401, 0.8065], ["Si", 0.0571, 0.3027, 0.4382], ["Si", 0.0595, 0.7103, 0.8955], ["O", 0.3995, 0.3724, 0.9934], ["Si", 0.5975, 0.8392, 0.2819], ["O", 0.3627, 0.7391, 0.0734], ["N", 0.6392, 0.2061, 0.8904], ["O", 0.6076, 0.1803, 0.2869], ["O", 0.3009, 0.4409, 0.2007], ["O", 0.1227, 0.0121, 0.3356], ["O", 0.3345, 0.0636, 0.3597], ["O", 0.9579, 0.7981, 0.3573], ["O", 0.9142, 0.9518, 0.1562], ["N", 0.0862, 0.8034, 0.0041], ["O", 0.6435, 0.5072, 0.8474], ["O", 0.9826, 0.3459, 0.7834], ["O", 0.9828, 0.3433, 0.5493], ["O", 0.8853, 0.7069, 0.6577], ["O", 0.8041, 0.8621, 0.5259], ["Zr", 0.2884, 0.4859, 0.3707], ["O", 0.0964, 0.5075, 0.6745], ["O", 0.1908, 0.281, 0.7193], ["Zr", 0.2218, 0.6124, 0.7283], ["O", 0.7353, 0.8183, 0.3078], ["O", 0.0967, 0.7747, 0.7646], ["O", 0.7973, 0.6547, 0.4557], ["O", 0.6299, 0.5004, 0.6175], ["O", 0.0197, 0.1349, 0.7698], ["O", 0.8277, 0.7769, 0.0513], ["O", 0.3955, 0.934, 0.5925], ["O", 0.7284, 0.3097, 0.6998], ["O", 0.4925, 0.1054, 0.0583], ["O", 0.1322, 0.4056, 0.379], ["O", 0.5244, 0.5783, 0.0986], ["O", 0.5155, 0.7952, 0.3847], ["Si", 0.6403, 0.5045, 0.1175], ["Si", 0.1741, 0.1544, 0.0305], ["O", 0.5745, 0.1336, 0.6741], ["N", 0.2198, 0.0374, 0.9684], ["O", 0.1472, 0.2138, 0.5005], ["N", 0.7188, 0.796, 0.7601], ["Si", 0.9845, 0.4211, 0.6632], ["O", 0.2787, 0.8657, 0.4061], ["Si", 0.2433, 0.9505, 0.2949], ["Si", 0.4967, 0.7072, 0.0659], ["Zr", 0.7912, 0.9354, 0.0279], ["Si", 0.3544, 0.3455, 0.1241], ["N", 0.9404, 0.9286, 0.7123], ["O", 0.8104, 0.0702, 0.312], ["O", 0.9564, 0.6376, 0.1455], ["O", 0.7883, 0.0986, 0.7334], ["Si", 0.728, 0.4089, 0.6007], ["O", 0.0664, 0.1334, 0.1198], ["O", 0.4812, 0.75, 0.679], ["Zr", 0.1297, 0.741, 0.4338], ["Zr", 0.2718, 0.0148, 0.5304], ["O", 0.6621, 0.4874, 0.255]]}, "run_times": ["r²SCAN and HSE06 on the channel's crystal in our DFT code (8 atoms): 8 s on 16 vCPUs (Intel Xeon).", "melt, quench and vibrations of the glass with PET-MAD, 6 runs (110 atoms): 1,999 to 2,077 s each on 4 vCPUs (AMD EPYC).", "r²SCAN relaxation of the glass in our DFT code, 6 runs (110 atoms): 209 to 580 s each on 16 vCPUs (Intel Xeon).", "levels of the glass in our DFT code, once with HSE06 and twice with dielectric-dependent PBE0, 6 runs (110 atoms): 206 to 447 s each on 16 vCPUs (AMD EPYC, Intel Xeon).", "melt and quench of the insulator on the channel with PET-MAD, 10 runs (281 atoms): 1,031 to 1,779 s each on 16 vCPUs (AMD EPYC).", "r²SCAN relaxation of the stack in our DFT code, 10 runs (377 atoms): 197 to 498 s each on 16 vCPUs (AMD EPYC, Intel Xeon)."]}